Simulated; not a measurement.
{"formula": "Sc3GaO6", "space_group": "R-3", "property": "lattice thermal conductivity", "of": {"temperature_K": 300}, "method": {"name": "the phonons' Boltzmann equation with three-phonon, four-phonon and isotope scattering, and wave-like tunnelling between branches, on forces from r²SCAN", "program": "The DFT code, phono3py 4.13 and FourPhonon 1.3, with our own scripts for the force constants", "known_error": "In our test of r²SCAN near 300 K on 44 crystals that are bonded in three dimensions, it lay typically 13% above single crystals' measured values and 50% above polycrystals', and one in ten was off by a factor of 2."}, "notes": ["The crystal is taken as perfectly ordered, and any mixing of its elements on one kind of site, as in a solid solution, would usually lower the conductivity, and greatly if their masses differ widely.", "The conductivity is a mean over directions, for the perfect lattice as it is at 0 K, whether or not that survives to this temperature.", "The force constants were fitted to the forces in 70 randomly displaced supercells, with Born charges found by perturbation theory with r²SCAN.", "The strongest bonds set the cubic forces' share, which says little of a loosely held atom.", "The carriers' medians are weighted by the heat that each mode carries, and that of the free path needn't be the product of the other two. These medians follow whichever modes still carry the heat, so more scattering can raise them.", "Branches are counted from the lowest at each wavevector.", "The phonons' mesh has 375 wavevectors, and a listed mode's share of the heat is that of all its equivalent wavevectors together. The modes nearest Γ also stand for the longer waves that the mesh misses, so their shares, and those of the lowest frequencies, depend on the mesh.", "Tunnelling between branches is in the conductivity, and is left out of the shares of the heat and of the medians.", "The grains' walls are taken to scatter every phonon. The values by axis within one grain have the bulk crystal's tunnelling.", "An element's sites are numbered in the order in which the structure lists them.", "Wavevectors q are in the reciprocal axes of the conventional cell.", "The remaining notes are on the crystal's structure and ground state.", "The gap in r²SCAN is typically 20 to 30% too narrow, by our tests."], "caution": "The crystal's structure or ground state is in some doubt; see the notes after the results.", "values": {"conductivity_W_per_m_K": 13, "conductivity_by_axis_W_per_m_K": {"a": 13, "b": 13, "c": 12}, "isotopically_pure_conductivity_W_per_m_K": 13, "conductivity_in_100_nm_grains_W_per_m_K": 7.6, "conductivity_by_axis_within_one_100_nm_grain_W_per_m_K": {"a": 7.9, "b": 7.9, "c": 7.0}, "frequency_below_which_heat_is_carried_in_100_nm_grains_cm-1": {"50%": 111, "90%": 272}, "percent_of_heat_by_the_lowest_three_branches_in_100_nm_grains": 67, "lattice_thermal_diffusivity_mm2_per_s": 4.6, "isochoric_heat_capacity_MJ_per_m3_K": 2.75, "heat_carriers": {"median_free_path_nm": 63, "median_speed_km_per_s": 4.2, "median_lifetime_ps": 14, "percent_of_heat_capacity_that_carries_half_the_heat": 0.63}, "frequency_below_which_heat_is_carried_cm-1": {"50%": 85, "90%": 219}, "percent_of_heat_by_frequency_cm-1": {"0 to 50": 22, "50 to 100": 41, "100 to 150": 20, "150 to 200": 6, "200 to 250": 4, "250 to 300": 3, "over 300": 5}, "percent_of_heat_by_branch": {"1": 25, "2": 33, "3": 22, "4": 3, "5": 2, "6": 1, "7 to 60": 14}, "modes_that_carry_the_most_heat": [{"branch": 2, "at": "q = (1/5, 0, 0)", "equivalent_wavevectors": 6, "frequency_cm-1": 43, "speed_km_per_s": 4.9, "lifetime_ps": 60, "percent_of_heat": 6.9}, {"branch": 3, "at": "q = (1/5, 0, 0)", "equivalent_wavevectors": 6, "frequency_cm-1": 74, "speed_km_per_s": 8.3, "lifetime_ps": 20, "percent_of_heat": 6.4}, {"branch": 3, "at": "q = (0, 1/5, 1/5)", "equivalent_wavevectors": 6, "frequency_cm-1": 92, "speed_km_per_s": 8.2, "lifetime_ps": 16, "percent_of_heat": 4.1}, {"branch": 1, "at": "q = (1/5, 0, 0)", "equivalent_wavevectors": 6, "frequency_cm-1": 37, "speed_km_per_s": 4.2, "lifetime_ps": 39, "percent_of_heat": 3.3}, {"branch": 2, "at": "q = (1/5, 0, 1/5)", "equivalent_wavevectors": 6, "frequency_cm-1": 52, "speed_km_per_s": 4.8, "lifetime_ps": 36, "percent_of_heat": 3.2}, {"branch": 3, "at": "q = (1/5, 0, 1/5)", "equivalent_wavevectors": 6, "frequency_cm-1": 89, "speed_km_per_s": 7.9, "lifetime_ps": 12, "percent_of_heat": 2.8}, {"branch": 1, "at": "q = (1/5, 0, 1/5)", "equivalent_wavevectors": 6, "frequency_cm-1": 46, "speed_km_per_s": 4.2, "lifetime_ps": 40, "percent_of_heat": 2.7}, {"branch": 2, "at": "q = (0, 0, 1/5)", "equivalent_wavevectors": 2, "frequency_cm-1": 28, "speed_km_per_s": 4.3, "lifetime_ps": 120, "percent_of_heat": 2.6}], "heat_capacity_weighted_anharmonic_linewidth_percent_of_frequency": 1.5, "cubic_forces_at_classical_thermal_displacements_percent_of_harmonic": 14, "four_phonon_percent_of_heat_carrying_phonons_scattering": 3, "tunnelling_percent_of_conductivity": 6}, "structure": {"cell": {"a": 8.773, "c": 10.228}, "sites": [["Sc", "18f", 0.0421, 0.2673, 0.2057], ["Ga", "3a", 0, 0, 0], ["Ga", "3b", 0, 0, 0.5], ["O", "18f", 0.0253, 0.2077, 0.4006], ["O", "18f", 0.0272, 0.1867, 0.8791]], "relaxed_in": "r²SCAN", "starting_structure": "a calculated one from the Alexandria database"}, "ground_state": {"method": "r²SCAN", "program": "dft", "energy_above_hull_meV_per_atom": 11, "magnetic_order": "none"}, "notes_on_the_results": {"notes": ["The conductivity would be 2% higher without four-phonon scattering, and unchanged in the relaxation-time approximation.", "Our own correction for the longest sound waves, which phono3py's mesh samples poorly, gives 16% of the conductivity.", "Tunnelling isn't calculated again for the mean values without four-phonon scattering, with one isotope of each element and in grains, but is held at 0.81 W/(m K).", "By the fitted force constants, the lowest optical mode at Γ is 148 cm⁻¹, with 44% of its kinetic energy on Sc, 35% on Ga (28% on Ga1) and 21% on O (11% on O2 and 10% on O1); and the lowest mode of the waves that double the cell, at q = (1/2, 0, 1/2), is 105 cm⁻¹, with 43% of its kinetic energy on Sc, 32% on Ga (32% on Ga2) and 25% on O (20% on O1).", "A separate calculation of its harmonic spectrum, by frozen waves, found no imaginary mode at its own wavevectors.", "The remaining notes are on the crystal's structure and ground state.", "Learned potentials relaxed some other structures of this formula and put them higher, and DFT didn't calculate them, so one may still be lower."]}, "run_times": {"this_property": ["Drawing of randomly displaced supercells: 2 s on 4 vCPUs (AMD EPYC).", "r²SCAN single point, 68 runs: from 7 s (60 atoms, 2×2×2 k-mesh) to 24 s (100 atoms, 4 k-points) on 16 vCPUs (AMD EPYC), summing to 15 min.", "r²SCAN single point, 6 runs (60 atoms, 4 k-points): 16 to 18 s each on 4 vCPUs (AMD EPYC), summing to 1.7 min.", "r²SCAN DFPT permittivity and Born charges with their ground state (20 atoms, 54 k-points, further k-points of its own for the field's response): 3 s on one H100 GPU.", "phono3py and FourPhonon, phonon Boltzmann transport with three-phonon scattering and randomly sampled four-phonon processes, after a fit of force constants to given forces (20 atoms, 375 three-phonon q-points): 3.6 min on 16 vCPUs (AMD EPYC).", "Together these used 4.9 vCPU-hours and 3 s of an H100."]}}